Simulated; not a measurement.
{"formula": "FeGa2Cl8", "space_group": "C2/c", "property": "effective masses", "method": {"name": "r²SCAN+U+rVV10 without spin–orbit coupling or phonons, as the bare bands' conductivity masses, averaged over each edge's carriers at 300 K", "program": "The DFT code and BoltzTraP2 26.3.1"}, "notes": ["A carrier's mass is the harmonic mean over directions.", "The distance to the next band is the least at one k-point, among the states within 0.1 eV of the edge.", "The moments are held in their order, which a real crystal may have lost at 300 K. Another order, even of nearly the same energy, can halve or double a heavy mass.", "Values are capped at 50 mₑ. A heavier mass is only rough, and the interpolation's noise can make it far too light.", "These masses can depend strongly on the U, and with the same U two codes differed by a quarter in one of our tests. Real carriers in such a crystal may hop as small polarons, which are left out.", "The remaining notes are on the crystal's structure and ground state.", "In our tests on five chlorides and bromides, the gap in r²SCAN with a U was up to 1.5 eV too narrow.", "r²SCAN+U+rVV10 can choose the wrong magnetic order, or give one to a crystal that really has none."], "caution": "Some of these results are doubtful; see the notes after them.", "structure": {"cell": {"a": 16.989, "b": 7.458, "c": 11.681, "beta": 131.79}, "sites": [["Fe", "4e", 0, -0.0118, 0.25], ["Ga", "8f", 0.0908, 0.2559, 0.5369], ["Cl", "8f", 0.0715, 0.226, 0.1903], ["Cl", "8f", 0.0899, 0.2529, 0.7252], ["Cl", "8f", 0.1593, 0.0082, 0.5298], ["Cl", "8f", 0.1657, 0.4949, 0.5522]], "relaxed_in": "r²SCAN+U+rVV10 (U = 2.5 eV on Fe)", "starting_structure": "a guess, made by putting other elements into another crystal's structure, and relaxing or resizing it with learned potentials"}, "values": {"electron_mass_mₑ": 29, "electron_masses_by_direction_mₑ": {"along b": 9.8, "at 17° from c": "over 50", "at 17° from the normal to the bc plane": "over 50"}, "electron_density_of_states_mass_mₑ": 13, "effective_density_of_conduction_states_at_300_K_per_cm3": 1.2e+21, "conduction_bottom_at": "Γ", "distance_to_the_next_conduction_band_of_its_spin_eV": 0.17, "hole_mass_mₑ": "over 50", "hole_masses_by_direction_mₑ": {"along b": "over 50", "along c": "over 50", "normal to the bc plane": "over 50"}, "hole_density_of_states_mass_mₑ": 19, "effective_density_of_valence_states_at_300_K_per_cm3": 2.2e+21, "valence_top_at": "Γ", "distance_to_the_next_valence_band_of_its_spin_eV": 0.52}, "ground_state": {"method": "r²SCAN+U+rVV10", "program": "dft", "energy_above_hull_meV_per_atom": 0, "magnetic_order": "antiferromagnetic", "kind_of_order_is_decided_in_this_method": false}, "notes_on_the_results": {"notes": ["Electrons, whose edge lies at Γ: 9.82 mₑ along b, 390 at 17° from c and 1500 at 17° from the normal to the bc plane, with a harmonic mean of 28.6. Their density-of-states mass, with all bands and valleys, is 13.4 mₑ. At the edge's own wavevector, the next band of its spin lies 0.20 eV higher. Among the states within 0.1 eV of the edge, that vertical distance falls to about 0.17 eV.", "Holes, whose edge lies at Γ: 59 mₑ along b, 120 along c and 5800 normal to the bc plane, with a harmonic mean of 120. Their density-of-states mass, with all bands and valleys, is 19.4 mₑ. At the edge's own wavevector, the next band of its spin lies 0.52 eV lower. Among the states within 0.1 eV of the edge, that vertical distance is no smaller.", "The remaining notes are on the crystal's structure and ground state.", "The magnetic order is undecided, since the lowest states are too close to rank with confidence.", "The gap depends on the order: in r²SCAN+U+rVV10 and on the same k-points, another state, with a net moment of 4.0 μB per formula unit, has a gap that is 0.10 eV narrower."], "on_the_method": {"known_error": "We have no test on magnets or on bands as narrow as its electrons' and holes', whose masses depend strongly on the functional and the U, and whose real carriers often hop as small polarons."}}, "run_times": {"this_property": ["r²SCAN+U+rVV10 single point with band energies, 5 runs (22 atoms, 75 k-points, spin-polarised): from 28 s (bands at 1 k-point) to 11 min (bands at 320 k-points) on 16 vCPUs (Intel Xeon), summing to 18 min.", "BoltzTraP2, band interpolation and Boltzmann transport (22 atoms, 6 bands, 37 irreducible k-points): 3 s on 4 vCPUs (Intel Xeon).", "Together these used 4.8 vCPU-hours."]}}